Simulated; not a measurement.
{"formula": "MnFe3Co4", "space_group": "P4/mmm", "property": "orbital make-up of the electronic states", "method": {"name": "r²SCAN, with Löwdin's projections of the states", "program": "our DFT code", "known_error": "In our tests on 61 crystals, our DFT code and VASP agreed within 0.05 eV on a centre and 1 point on a share nine times in ten, but another choice of orbitals often changes a share by 10 to 60% of itself, and typically moves a centre by 0.1 eV, or by 0.3 for an early metal's d and 0.7 for a metal's p."}, "notes": ["Our DFT code projects the states on free atoms' orbitals, made orthogonal by Löwdin's method, and our own script averages over energy, so counts and shares are approximate.", "A shell's centre is the mean energy of the middle 80% of its filled states, over all its element's atoms, and its marks are the means around their 10% and 90% points. Its count includes its share of the bonds, so a formally empty shell has one too.", "Energies are from the Fermi level, and states are counted down to −12 eV. A shell may have gaps between its marks, so its centre is a mean and needn't be a level. Weight in a distant band can pull a mark far out, and the centre too.", "Densities of states are of both spins, and are converged to about 5%, except beside narrow peaks and in dips. Those at the Fermi level are averaged over about 0.1 eV, so beside a steep edge they take in its tail.", "The remaining notes are on the crystal's structure and ground state.", "r²SCAN can give a metal moments that are too large, or that the real one lacks, and can choose the wrong order."], "caution": "Some of these results are doubtful; see the notes after them.", "values": {"filled_shells": {"Mn 3d": {"electrons_per_atom": 5.8, "centre_eV": -2.26, "lower_mark_eV": -4.5, "upper_mark_eV": -1.0}, "Fe 3d": {"electrons_per_atom": 6.6, "centre_eV": -3.25, "lower_mark_eV": -5.2, "upper_mark_eV": -1.5}, "Co 3d": {"electrons_per_atom": 7.8, "centre_eV": -2.51, "lower_mark_eV": -4.6, "upper_mark_eV": -1.1}}, "states_at_the_fermi_level_per_eV_per_atom": 0.17, "mean_states_per_eV_per_atom_in_ranges_from_the_fermi_level": {"−1.5 to 0 eV": 1.02, "−0.3 to 0 eV": 0.16, "0 to 0.3 eV": 0.19, "0 to 1.5 eV": 0.71}, "shares_at_the_fermi_level_percent": {"Co 3d": 22, "Fe 3d": 20, "Mn 3d": 14, "the rest": 44}, "states_at_the_fermi_level_per_eV_per_atom_of_its_element": {"Mn 3d": 0.19, "Fe 3d": 0.089, "Co 3d": 0.075}}, "structure": {"cell": {"a": 4.022, "c": 5.69}, "sites": [["Mn", "1a", 0, 0, 0], ["Fe", "1b", 0, 0, 0.5], ["Fe", "1c", 0.5, 0.5, 0], ["Fe", "1d", 0.5, 0.5, 0.5], ["Co", "4i", 0, 0.5, 0.2547]], "relaxed_in": "r²SCAN", "starting_structure": "a calculated one from the Alexandria database"}, "ground_state": {"method": "r²SCAN", "program": "our DFT code", "energy_above_hull_meV_per_atom": 0, "magnetic_order": "ferromagnetic"}, "notes_on_the_results": {"notes": ["Within 1.5 eV of the Fermi level the density of states, per eV and atom and averaged over about 0.1 eV, is highest (2.20) at −1.30 eV. Within 1.5 eV of the Fermi level it is lowest (0.16) at −0.20 eV.", "The rest of the states lies in shells that aren't named, such as most elements' outer s, or in no orbital, as between the atoms. At the Fermi level it is so large that the named shells are a poor description. Most metals' empty p shells aren't projected on, so their neighbours' counts and shares take in part of that weight."]}, "run_times": {"this_property": ["Our DFT code, r²SCAN single point with density of states (8 atoms, 486 k-points, 3,072-point k-mesh for the density of states, spin-polarised): 40 s on 16 vCPUs (AMD EPYC)."]}}